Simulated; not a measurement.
{"material": "ZrO2 with Ce on 12.5% of the cation sites, with the dopants filling adjacent cation planes in turn, normal to the polar phase's c axis, stress-free", "series": ["ZrO2 with 4 Ce on cation sites, in a cell of 32 formula units, stress-free: the dopants' arrangement changes", "ZrO2 with 4 X on cation sites, in a cell of 32 formula units, with the dopants filling adjacent cation planes in turn, normal to the polar phase's c axis, stress-free: the element X changes", "ZrO2 with n Ce on cation sites, in a cell of 32 formula units, with the dopants filling adjacent cation planes in turn, normal to the polar phase's c axis, stress-free: the number n changes"], "method": "Plane-wave PAW DFT in our DFT code, with static nuclei, in a neutral periodic cell of 32 formula units, Zr28Ce4O64. Structures were searched with the learned potential PET-MAD, which also proposed the steps, and relaxed on r²SCAN+rVV10's forces at the k-point (¼, ¼, ¼). Values in r²SCAN, PBEsol and LDA are each relaxed again in that functional, on its own lattice, and HSE06's are single points on the r²SCAN+rVV10 structures. Energies, gaps and charges are taken on four k-points that include Γ, after a search for lower electronic states, which also tries spin in the main method, and in the others if the gap is narrow. A gap is between the last filled and the first empty level there, a defect's included. The smooth cutoff is centred at 570 eV, or 510 eV in HSE06. The cell's edges are free and its angles held. The polar phase's long axis is a, its polar and spacer layers alternate along b, and its polar axis is c. Space groups are those of the pure oxides. The starting state was tested for a plateau by relaxing its atoms further, towards 0.001 eV/Å, and then its cell if they moved, and any fall of over 0.5 meV per formula unit was kept. The reversed states and any minimum on a route weren't tested so. Coordinations are Hoppe's effective ones, with their weighted bond lengths. The dopants' and vacancies' sites aren't searched again in the reversed state, so it can differ in energy. Uniform reversal is a climbing elastic band on which the rows of anions along c are held in step, as is the ions' net shift along a and b. The atoms are otherwise free. A barrier is its top over the starting state. That top wasn't tested for a second unstable direction, so a lower way may lie beside it. The polarisation is half the charge that a reversal moves along c, by Berry phases. Those phases, and the images' and the reversed state's energies, are at (¼, ¼, ¼). The steepest slope is the field along c at which the band's own path would run downhill throughout. Nothing is relaxed in a field, so it only estimates the intrinsic coercive field. Real films switch by nuclei and moving walls, at lower fields. The free path holds no atoms, and its barrier depends on the cell's size. It was searched with PET-MAD, on which its way between the saddles rests. The other methods have only the saddle that is highest in the main one.", "known_errors": ["The checks against measurements give mean differences, for r²SCAN+rVV10 unless another method is named. Our marks were set beforehand. A value's is in brackets, and changes between compositions or stresses have to be within 50% of their size, with 80% going the right way.", "The polarisation by the tetragonal route, against spontaneous ones inferred from Y-doped HfO2 films: 12% off on 3 values (mark 20%). This met our marks.", "That polarisation, against √3 times the remanent one of (111) HfO2 films with Ce, Y or Zr: 2.1 times as large on 5 values (mark 20%); the changes are 46% off; 2 of 2 go the right way. This missed our marks. A remanent value counts only the part of a film that is polar and switches.", "The steepest slope of a uniform reversal's energy against its polarisation, on the route where it's least, against the coercive fields along c of (111) HfO2 films with Ce, Y or Zr: 7.7 times as large on 5 values (mark 50%). This missed our marks. Films switch by nuclei and moving walls.", "Barriers have no measured values. Other dopants weren't checked, nor the effects of vacancies or strain.", "VASP's r²SCAN+rVV10 differs by 4% on 22 barriers (of 74 meV per formula unit on average).", "In undoped crystals, on 24 barriers (of 106 meV per formula unit on average), the differences from the RPA are 5% for r²SCAN+rVV10, 7% for r²SCAN, 5% for PBEsol, 9% for LDA and 12% for HSE06.", "The free path is searched twice, the second time harder, and the lower sound one is kept. ", "Our DFT code warns that the Berry phases' mesh is coarse, but 2×2×4 k-points changed 15 polarisations by 0.3% at most.", "Another quasi-random arrangement of the dopants changed 48 uniform barriers by 11% on average, and 37 meV per formula unit at most."], "starting_state": {"r²SCAN+rVV10": {"a_b_c_A": [5.305, 5.118, 5.138], "volume_per_cation_site_A3": 34.87, "by_element": {"Ce": {"coordination": 6.8, "bond_A": 2.271, "bader_charge_e": 2.41}, "Zr": {"coordination": 6.7, "bond_A": 2.15, "bader_charge_e": 2.69}, "O": {"coordination": 3.4, "bond_A": 2.16, "bader_charge_e": -1.33}}, "mean_anion_shifts_from_fluorite_A": {"tetragonal_along_a": 0.343, "polar_along_c": 0.261, "antipolar_along_c": 0.259}}, "gap_eV": {"r²SCAN+rVV10": 2.32, "HSE06": 3.87}}, "uniform_reversal": {"by the tetragonal structure": {"motion": "The threefold oxygens go back through their fluorite sites, and the same layers end polar.", "barrier_meV_per_formula_unit": {"r²SCAN+rVV10": 16.6, "r²SCAN": 17.0, "LDA": 9.0, "HSE06": 17.8}, "polarisation_uC_per_cm2": {"r²SCAN+rVV10": 46.9, "r²SCAN": 44.7, "PBEsol": 47.1, "LDA": 48.2}, "steepest_slope_as_a_field_there_and_back_MV_per_cm": {"r²SCAN+rVV10": [5.2, 5.3], "r²SCAN": [5.2, 5.3], "PBEsol": [5.0, 5.0], "LDA": [7.6, 7.5]}, "reversed_state's_energy_meV_per_formula_unit": {"r²SCAN+rVV10": 0.0, "r²SCAN": 0.0, "PBEsol": 0.0, "LDA": 0.0}, "r²SCAN+rVV10": {"tetragonal_minimum": "yes", "anions'_mean_travel_against_the_cations_A": 0.521, "effective_charge_of_an_anion_over_that_travel_e": -1.96, "images": {"charge_switched_uC_per_cm2": [0.0, 6.3, 13.6, 22.8, 28.6, 35.8, 46.9, 58.4, 65.8, 71.1, 80.5, 87.5, 93.9], "energy_meV_per_formula_unit": [0.0, 3.4, 11.5, 16.6, 14.3, 7.0, 1.1, 7.2, 16.6, 11.3, 3.4, 0.0], "largest_force_left_eV_per_A": 0.04}}, "top": {"r²SCAN+rVV10": {"a_b_c_A": [5.274, 5.138, 5.14], "volume_per_cation_site_A3": 34.82, "by_element": {"Ce": {"coordination": 7.6, "bond_A": 2.302, "bader_charge_e": 2.42}, "Zr": {"coordination": 6.4, "bond_A": 2.142, "bader_charge_e": 2.69}, "O": {"coordination": 3.2, "bond_A": 2.159, "bader_charge_e": -1.33}}, "mean_anion_shifts_from_fluorite_A": {"tetragonal_along_a": 0.289, "polar_along_c": -0.126, "antipolar_along_c": -0.103}}, "gap_eV": {"r²SCAN+rVV10": 2.42, "HSE06": 3.92}}}, "with the layers changing roles": {"motion": "The spacer layers turn polar as the polar ones turn into spacers. Halfway is the Pbcn structure, or the tetragonal one where the antipolar shift vanishes.", "barrier_meV_per_formula_unit": {"r²SCAN+rVV10": 16.9, "r²SCAN": 17.6, "PBEsol": 14.8, "HSE06": 18.3}, "polarisation_uC_per_cm2": {"r²SCAN+rVV10": 46.9, "r²SCAN": 44.7, "PBEsol": 47.1, "LDA": 48.2}, "steepest_slope_as_a_field_there_and_back_MV_per_cm": {"r²SCAN+rVV10": [5.2, 5.2], "r²SCAN": [5.2, 5.2], "PBEsol": [4.8, 4.7], "LDA": [6.9, 6.8]}, "reversed_state's_energy_meV_per_formula_unit": {"r²SCAN+rVV10": 0.0, "r²SCAN": 0.0, "PBEsol": 0.0, "LDA": -0.1}, "antipolar_shift_near_halfway_A": {"r²SCAN+rVV10": 0.01, "r²SCAN": 0.01, "PBEsol": 0.01, "LDA": 0.01}, "r²SCAN+rVV10": {"anions'_mean_travel_against_the_cations_A": 0.521, "effective_charge_of_an_anion_over_that_travel_e": -1.96, "images": {"charge_switched_uC_per_cm2": [0.0, 3.8, 8.9, 14.9, 22.9, 25.8, 34.2, 43.8, 57.2, 64.2, 70.6, 76.9, 82.6, 88.2, 93.9], "energy_meV_per_formula_unit": [0.0, 1.2, 5.8, 12.5, 16.9, 16.3, 10.3, 4.0, 16.9, 8.8, 2.8, 0.0], "largest_force_left_eV_per_A": 0.07}}, "top": {"r²SCAN+rVV10": {"a_b_c_A": [5.273, 5.138, 5.14], "volume_per_cation_site_A3": 34.81, "by_element": {"Ce": {"coordination": 7.6, "bond_A": 2.303, "bader_charge_e": 2.42}, "Zr": {"coordination": 6.4, "bond_A": 2.142, "bader_charge_e": 2.69}, "O": {"coordination": 3.2, "bond_A": 2.16, "bader_charge_e": -1.33}}, "mean_anion_shifts_from_fluorite_A": {"tetragonal_along_a": 0.287, "polar_along_c": -0.123, "antipolar_along_c": 0.102}}, "gap_eV": {"r²SCAN+rVV10": 2.42, "HSE06": 3.91}}}, "across the cation planes": {"motion": "The threefold oxygens go on through a plane of cations, by the Pbcm structure. That moves charge the opposite way to the other two routes.", "barrier_meV_per_formula_unit": {"r²SCAN+rVV10": 129.7, "r²SCAN": 143.4, "PBEsol": 136.1, "LDA": 133.1, "HSE06": 164.5}, "polarisation_uC_per_cm2": {"r²SCAN+rVV10": 71.1, "r²SCAN": 72.7, "PBEsol": 71.6, "LDA": 72.3}, "steepest_slope_as_a_field_there_and_back_MV_per_cm": {"r²SCAN+rVV10": [12.7, 12.7], "r²SCAN": [13.6, 13.6], "PBEsol": [13.5, 13.5], "LDA": [13.4, 13.4]}, "reversed_state's_energy_meV_per_formula_unit": {"r²SCAN+rVV10": -0.1, "r²SCAN": -0.1, "PBEsol": -0.1, "LDA": -0.2}, "r²SCAN+rVV10": {"anions'_mean_travel_against_the_cations_A": 0.763, "effective_charge_of_an_anion_over_that_travel_e": -2.03, "images": {"charge_switched_uC_per_cm2": [0.0, 8.6, 19.1, 33.5, 51.5, 71.1, 90.7, 108.6, 123.1, 133.5, 142.2], "energy_meV_per_formula_unit": [0.0, 6.6, 28.2, 67.0, 110.2, 129.5, 110.2, 67.1, 28.1, 6.5, -0.1], "largest_force_left_eV_per_A": 0.04}}, "top": {"r²SCAN+rVV10": {"a_b_c_A": [5.334, 5.061, 5.028], "volume_per_cation_site_A3": 33.94, "by_element": {"Ce": {"coordination": 6.2, "bond_A": 2.253, "bader_charge_e": 2.39}, "Zr": {"coordination": 6.1, "bond_A": 2.132, "bader_charge_e": 2.67}, "O": {"coordination": 3.0, "bond_A": 2.131, "bader_charge_e": -1.32}}, "mean_anion_shifts_from_fluorite_A": {"tetragonal_along_a": 0.376, "polar_along_c": 0.629, "antipolar_along_c": 0.628}}, "gap_eV": {"r²SCAN+rVV10": 2.38, "HSE06": 3.93}}}}, "easiest_uniform_route": {"r²SCAN+rVV10": "by the tetragonal structure or with the layers changing roles (within 2 meV)", "r²SCAN": "by the tetragonal structure or with the layers changing roles (within 2 meV)", "HSE06": "by the tetragonal structure or with the layers changing roles (within 2 meV)"}, "lowest_free_path_found": {"search": "PET-MAD relaxed 14 paths, towards 3 reversed states. The one that was kept, by its r²SCAN+rVV10 top, began as the route by the tetragonal structure, taken as a moving front. It has 2 high summits in PET-MAD, of which r²SCAN+rVV10 refined 2.", "barrier_meV_per_formula_unit": {"r²SCAN+rVV10": 16.2, "r²SCAN": 16.5, "PBEsol": 14.1, "LDA": 8.7, "HSE06": 17.3}, "note": "Its rows of oxygen are in step at its top, as at a saddle of uniform reversal, though a single atom can lead the motion there.", "r²SCAN+rVV10": {"barrier_eV_per_cell": 0.52, "rows_of_oxygen_at_the_top": {"under a fifth of the way": 0, "on their way": 8, "over four fifths of the way": 0}}, "top": {"r²SCAN+rVV10": {"a_b_c_A": [5.275, 5.135, 5.141], "volume_per_cation_site_A3": 34.82, "by_element": {"Ce": {"coordination": 7.6, "bond_A": 2.303, "bader_charge_e": 2.42}, "Zr": {"coordination": 6.3, "bond_A": 2.141, "bader_charge_e": 2.69}, "O": {"coordination": 3.2, "bond_A": 2.159, "bader_charge_e": -1.33}}, "mean_anion_shifts_from_fluorite_A": {"tetragonal_along_a": 0.29, "polar_along_c": 0.124, "antipolar_along_c": 0.101}}, "gap_eV": {"r²SCAN+rVV10": 2.43, "HSE06": 3.93}}}, "changes": {"from": "ZrO2 with Ce on 12.5% of the cation sites, stress-free", "the barrier to uniform reversal by the tetragonal structure, in meV per formula unit": {"r²SCAN+rVV10": -7.7, "r²SCAN": -7.5, "HSE06": -6.5, "methods_agree_on_the_sign": "yes"}, "the barrier to uniform reversal with the layers changing roles, in meV per formula unit": {"r²SCAN": -7.0, "PBEsol": -7.4, "HSE06": -5.7, "methods_agree_on_the_sign": "yes"}, "the barrier to uniform reversal across the cation planes, in meV per formula unit": {"r²SCAN+rVV10": 0.5, "r²SCAN": 1.5, "PBEsol": 1.0, "LDA": -0.4, "HSE06": 2.5, "methods_agree_on_the_sign": "too close to tell"}, "the barrier on the lowest free path found, in meV per formula unit": {"r²SCAN+rVV10": -5.8, "r²SCAN": -6.0, "PBEsol": -5.8, "LDA": -6.0, "HSE06": -5.0, "methods_agree_on_the_sign": "yes", "note": "The two paths lead to different reversed states, by different routes, which the methods can rank differently. The two paths differ in kind, as only one has its rows in step at its top."}, "the polarisation that reverses by the tetragonal structure, in μC/cm²": {"r²SCAN+rVV10": -0.8, "r²SCAN": -1.0, "PBEsol": -0.9, "LDA": -1.1, "methods_agree_on_the_sign": "yes"}, "the polarisation that reverses across the cation planes, in μC/cm²": {"r²SCAN+rVV10": 0.4, "r²SCAN": 0.6, "PBEsol": 0.6, "LDA": 0.7, "methods_agree_on_the_sign": "yes"}}, "r²SCAN+rVV10_structure_at_the_top_by_the_tetragonal_structure": {"cell_A": [[10.548, 0.0, 0.0], [0.0, 10.276, 0.0], [0.0, 0.0, 10.28]], "fractional_positions": {"Ce": "0.0042 0.9980 0.0216; 0.4952 0.5012 0.0207; 0.7495 0.2490 0.0222; 0.7484 0.7514 0.0192", "Zr": "0.9946 0.0045 0.5265; 0.0134 0.2476 0.2774; 0.0057 0.2485 0.7732; 0.0004 0.4992 0.0239; 0.9924 0.5049 0.5262; 0.0103 0.7444 0.2787; 0.0092 0.7419 0.7748; 0.2624 0.0031 0.2763; 0.2575 0.0041 0.7775; 0.2462 0.2513 0.0223; 0.2417 0.2443 0.5258; 0.2622 0.5062 0.2791; 0.2545 0.5017 0.7740; 0.2468 0.7461 0.0283; 0.2428 0.7455 0.5284; 0.4929 0.0036 0.0254; 0.4918 0.0056 0.5259; 0.5117 0.2426 0.2793; 0.5051 0.2456 0.7731; 0.4928 0.5049 0.5261; 0.5130 0.7459 0.2780; 0.5016 0.7541 0.7706; 0.7633 0.0062 0.2801; 0.7562 0.0010 0.7687; 0.7437 0.2447 0.5273; 0.7614 0.5025 0.2780; 0.7558 0.5047 0.7711; 0.7428 0.7445 0.5235", "O": "0.1552 0.1182 0.1492; 0.1075 0.1161 0.3982; 0.1454 0.1133 0.6455; 0.1157 0.1313 0.8916; 0.0879 0.3520 0.1246; 0.1714 0.3584 0.3757; 0.0871 0.3602 0.6278; 0.1497 0.3765 0.8850; 0.1509 0.6063 0.1447; 0.1079 0.6155 0.3997; 0.1433 0.6151 0.6486; 0.1088 0.6260 0.9001; 0.1008 0.8494 0.1363; 0.1726 0.8597 0.3807; 0.0863 0.8581 0.6289; 0.1535 0.8710 0.8838; 0.4014 0.1399 0.1463; 0.3579 0.1355 0.3990; 0.3929 0.1335 0.6479; 0.3568 0.1256 0.8997; 0.3353 0.3917 0.1295; 0.4234 0.3952 0.3716; 0.3340 0.3925 0.6219; 0.3925 0.3735 0.8747; 0.3908 0.6462 0.1513; 0.3576 0.6356 0.4014; 0.3946 0.6335 0.6477; 0.3536 0.6301 0.8938; 0.3367 0.9000 0.1227; 0.4215 0.8947 0.3747; 0.3389 0.8878 0.6311; 0.4028 0.8824 0.8814; 0.6442 0.1043 0.1526; 0.6083 0.1156 0.4028; 0.6436 0.1152 0.6482; 0.6034 0.1250 0.8965; 0.5950 0.3561 0.1373; 0.6735 0.3564 0.3774; 0.5839 0.3554 0.6224; 0.6445 0.3765 0.8737; 0.6459 0.6135 0.1558; 0.6070 0.6166 0.4009; 0.6458 0.6130 0.6430; 0.6100 0.6301 0.8867; 0.5828 0.8574 0.1264; 0.6722 0.8560 0.3720; 0.5860 0.8576 0.6205; 0.6457 0.8790 0.8732; 0.8976 0.1370 0.1560; 0.8578 0.1324 0.4024; 0.8961 0.1372 0.6450; 0.8636 0.1199 0.8882; 0.8475 0.3997 0.1325; 0.9215 0.3899 0.3800; 0.8371 0.3911 0.6281; 0.9022 0.3746 0.8833; 0.9063 0.6334 0.1489; 0.8573 0.6319 0.3990; 0.8943 0.6370 0.6453; 0.8651 0.6154 0.8930; 0.8485 0.8911 0.1394; 0.9228 0.8893 0.3795; 0.8340 0.8949 0.6202; 0.8967 0.8702 0.8747"}}, "run_times": ["tighter r²SCAN+rVV10 relaxations of the phases in our DFT code, 4 runs (96 atoms): 55 to 82 s each on 8 vCPUs (Intel Xeon).", "one route's r²SCAN+rVV10 relaxations and elastic bands in our DFT code, with starts and steps from PET-MAD, 3 runs (96 atoms): 656 to 2,521 s each on 8 vCPUs (AMD EPYC, Intel Xeon).", "a search for paths with PET-MAD, and its r²SCAN+rVV10 saddles in our DFT code, 2 runs (96 atoms): 1,056 to 1,446 s each on 16 vCPUs (Intel Xeon).", "r²SCAN+rVV10 single points in our DFT code, with a search for lower electronic states and Bader charges (96 atoms): 1,240 s on 8 vCPUs (AMD EPYC).", "the phases, bands and saddle relaxed again in r²SCAN, in our DFT code, with steps from PET-MAD (96 atoms): 2,089 s on 8 vCPUs (Intel Xeon).", "tighter r²SCAN relaxations of the phases in our DFT code (96 atoms): 268 s on 8 vCPUs (Intel Xeon).", "r²SCAN single points in our DFT code, with a search for lower electronic states (96 atoms): 617 s on 8 vCPUs (Intel Xeon).", "the phases, bands and saddle relaxed again in PBEsol, in our DFT code, with steps from PET-MAD (96 atoms): 932 s on 8 vCPUs (AMD EPYC).", "tighter PBEsol relaxations of the phases in our DFT code (96 atoms): 189 s on 8 vCPUs (Intel Xeon).", "PBEsol single points in our DFT code, with a search for lower electronic states (96 atoms): 371 s on 8 vCPUs (Intel Xeon).", "the phases, bands and saddle relaxed again in LDA, in our DFT code, with steps from PET-MAD (96 atoms): 1,537 s on 8 vCPUs (Intel Xeon).", "tighter LDA relaxations of the phases in our DFT code (96 atoms): 148 s on 8 vCPUs (Intel Xeon).", "LDA single points in our DFT code, with a search for lower electronic states (96 atoms): 681 s on 8 vCPUs (Intel Xeon).", "HSE06 single points in our DFT code, with a search for lower electronic states (96 atoms): 2,767 s on 16 vCPUs (AMD EPYC).", "r²SCAN+rVV10 single points in our DFT code, with a search for lower electronic states and Berry phases (96 atoms): 2,187 s on 8 vCPUs (AMD EPYC).", "r²SCAN single points in our DFT code, with a search for lower electronic states and Berry phases (96 atoms): 3,020 s on 8 vCPUs (AMD EPYC 9755).", "PBEsol single points in our DFT code, with a search for lower electronic states and Berry phases (96 atoms): 2,343 s on 8 vCPUs (Intel Xeon).", "LDA single points in our DFT code, with a search for lower electronic states and Berry phases (96 atoms): 1,277 s on 8 vCPUs (Intel Xeon)."]}